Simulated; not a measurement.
{"formula": "Pd3Sn2P", "space_group": "Cmc2_1", "property": "Mössbauer parameters", "of": {"nucleus": "119Sn"}, "method": {"name": "r²SCAN", "program": "dft", "known_error": "In our tests its isomer shifts missed 27 measured ones by 0.12 mm/s on average, and its splittings were typically a quarter off, and too large for tin(II)."}, "notes": ["The parameters are for atoms at rest. Velocities are for the γ ray of 23.87 keV. The splitting has the sign of eQVzz, for the excited level's tabulated quadrupole moment Q of −132 mb (Stone, IAEA, INDC(NDS)-0833, 2021).", "The isomer shift is against CaSnO₃ or SnO₂, from the density at the nucleus by a straight line that is fitted to the measured shifts of 27 sites. How well it ranks similar crystals hasn't been tested.", "Spin–orbit coupling is left out, which can move the gradients at and beside Sn. In our tests it moved some heavy elements' by next to nothing, and Bi's in Bi₂Se₃ by over half.", "Where the asymmetry is near 1, the signs and Vzz's axis say little."], "values": {"sites": {"Sn": {"isomer_shift_mm_per_s": 2.22, "quadrupole_splitting_mm_per_s": -1.62, "Vzz_1e21_V_per_m2": 17.6, "asymmetry": 0.83, "Vzz_axis": "at 77° to its shortest bond (to Pd)"}}}, "structure": {"cell": {"a": 11.59, "b": 6.722, "c": 5.612}, "sites": [["Pd", "4a", 0, 0.0501, 0], ["Pd", "8b", 0.1239, 0.4528, 0.0163], ["Sn", "8b", 0.1763, 0.1683, 0.7007], ["P", "4a", 0, 0.2977, 0.3107]], "relaxed_in": "r²SCAN", "starting_structure": "a calculated one from the Alexandria database"}, "ground_state": {"method": "r²SCAN", "program": "dft", "energy_above_hull_meV_per_atom": 41, "magnetic_order": "none"}, "notes_on_the_results": {"notes": ["By Löwdin's projections, Sn's valence shell holds 1.54 s and 2.47 p electrons, of which the p orbital along the axis of Vzz holds 0.71 electrons, and the two across it 0.88 each on average. These counts move charge from anions to cations, so they compare only between sites with like neighbours, and to about 0.03 electron. In our tests an imbalance of under 0.2 electron followed the gradient poorly. In a few test crystals an s electron was worth about +3.6 mm/s of shift, and a p electron −0.4."]}, "run_times": {"this_property": ["r²SCAN single point with electric field gradients, 2 runs (12 atoms): 18 s (420 k-points) and 26 s (840 k-points) on 16 vCPUs (AMD EPYC).", "r²SCAN single point (12 atoms, 420 k-points): 22 s on 16 vCPUs (AMD EPYC).", "Together these used 18 vCPU-minutes."]}}